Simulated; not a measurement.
{"formula": "LaCuW2O8", "space_group": "P-1", "property": "refractive index and optical absorption", "method": {"name": "r²SCAN by independent particles, moved to HSE06's gap, without excitons, local fields, phonons or spin–orbit coupling", "program": "dft", "known_error": "In our tests on 54 crystals with direct gaps over 1.2 eV, it missed the refractive index measured below the gap by 3% on average, while Abbe numbers were about a quarter too high, and absorption near the edge was often only half the measured."}, "notes": ["If p, d or f levels of W form a band edge, spin–orbit coupling mixes them, which can brighten a weak or forbidden transition, though not one that parity forbids, and can shrink the spread between polarisations. r²SCAN misplaces the f levels of La, so the transitions from or to them are unreliable.", "The onsets share the error of HSE06's gap. In our tests on 25 oxides of early transition metals to which it gave 2 to 4 eV, HSE06 missed the measured gap, mostly an edge of absorption, by 0.4 eV on average, and was usually too wide.", "Coordinates of k are in the reciprocal axes of the conventional cell.", "The remaining notes are on the crystal's structure and ground state.", "r²SCAN binds monovalent Cu in oxides too weakly against divalent Cu and the metal, by about 0.1 eV for each Cu atom in our test against measurement. So it makes Cu₂O unstable against CuO and Cu, though the real one is stable.", "r²SCAN puts Cu's and Ag's filled d levels too high, so such a compound's gap is typically 0.8 to 1.5 eV too narrow, and can close."], "values": {"refractive_index_at_long_wavelengths": 2.19, "electronic_permittivity": 4.81, "refractive_index_at_589_nm": 2.31, "refractive_index_at_589_nm_by_polarisation": {"at 32° from c": 2.17, "at 19° from b": 2.33, "at 22° from a": 2.43}, "birefringence_at_long_wavelengths": 0.19, "birefringence_at_589_nm": 0.261, "abbe_number": null, "onset_of_direct_absorption_at_1_per_μm_eV": 2.8, "onset_above_band_gap_eV": 0.1, "onset_of_direct_absorption_at_10_per_μm_eV": 2.86, "direct_absorption_at_589_nm_per_μm": 0, "efficiency_of_an_ideal_solar_cell_0.5_μm_thick_by_direct_absorption_percent": 7.0}, "structure": {"cell": {"a": 7.235, "b": 7.453, "c": 7.653, "alpha": 115.33, "beta": 115.44, "gamma": 90.98}, "sites": [["La", "2i", 0.1797, 0.2823, 0.4537], ["Cu", "2i", 0.2252, 0.6914, -0.0341], ["W", "2i", 0.2703, 0.2999, 0.0312], ["W", "2i", 0.3565, 0.9002, 0.7074], ["O", "2i", 0.052, 0.3092, 0.0883], ["O", "2i", 0.1495, 0.9962, 0.8041], ["O", "2i", 0.1802, 0.6476, 0.5567], ["O", "2i", 0.1987, 0.371, 0.8189], ["O", "2i", 0.2942, 0.9856, 0.5136], ["O", "2i", 0.3883, 0.1683, 0.2531], ["O", "2i", 0.4611, 0.5292, 0.2636], ["O", "2i", 0.4814, 0.8261, 0.0116]], "relaxed_in": "r²SCAN", "starting_structure": "a measured one from the Crystallography Open Database"}, "ground_state": {"method": "r²SCAN", "program": "dft", "energy_above_hull_meV_per_atom": 13, "magnetic_order": "none"}, "notes_on_the_results": {"notes": ["Every transition is moved up by 1.17 eV, which makes the least direct gap 2.73 eV, as in HSE06. The band gap in HSE06 is 2.70 eV, and without phonons nothing is absorbed between the two.", "The transition across r²SCAN's least direct gap, at the zone-boundary point k = (0, 0.5, −0.5), is forbidden or nearly so: its Kane energy 2|p|²/m is under 0.01 eV. No transition at that point up to 3.0 eV higher has a mean Kane energy of 1 eV.", "Some polarisation reaches 1 per μm at 2.77 eV, and at 3.12 eV all of them do, a spread of 0.34 eV. The first polarisation lies along b and the last nearly perpendicular to the ab plane, 83° apart.", "Up to 10 eV, the mean ε₂, smoothed, has peaks of 1.3 at 2.9 eV, 3.1 at 4.1 eV and 7.1 at 6.9 eV.", "The mean index rises by 0.1405 from 656 to 486 nm, for an Abbe number of 9.3, which doesn't count, since the crystal absorbs at or near those wavelengths.", "Sunlight (AM1.5G) offers 4.0 mA/cm² above the band gap of 2.70 eV, of which a film 500 nm thick on a mirror, with no reflection at its front, absorbs 3.2. With only the radiative loss of a perfect absorber with that gap, a film's efficiency would be 7.0%.", "Spin–orbit coupling, which is left out, narrows the band gap by 0.05 eV, but hardly changes the least direct one."]}, "run_times": {"this_property": ["HSE06 single point with band energies (24 atoms, 36 k-points, bands at 3 k-points): 49 s on 16 vCPUs (AMD EPYC).", "r²SCAN single point with independent-particle optics, 2 runs (24 atoms, 4×4×4 k-mesh): 23 s (1 k-point for the optics, 78 empty bands) and 6.8 min (115 empty bands) on 16 vCPUs (AMD EPYC).", "Together these used 2.1 vCPU-hours."]}}